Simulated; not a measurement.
{"step": "Al(C2H5)3* → Al(C2H5)2* + C2H5*", "covered_by": "(Cp)*, 5 in the cell, or 3.0 a nm²", "abbreviations": {"Cp": "cyclopentadienyl, C5H5"}, "face": "NiAl(110)", "about": "Part of a network of reactions for the thermal atomic layer deposition of NiAl on itself. The slab was cut from the crystal at rev-vdW-DF2's lattice (a = 2.881 Å), and is 6.2 Å thick, with its lowest 50% of atoms held and Al and Ni outermost. In rev-vdW-DF2 it had the lowest surface energy of 8 endings of 5 low-index faces that aren't polar, each in its smallest cell, at chemical potentials midway between those of the film's equilibria with its two neighbouring solids. In rev-vdW-DF2's tests of this slab with Cl, CO and an adatom, a finer k-mesh than the energies' moved an energy of adsorption by up to 0.02 eV (1.2%), a wider cell (where the site was the same) by 0.01 eV (1.1%), and more held layers by 0.04 eV (2.9%), where the percentages are of those energies' mean size.", "method": "Plane-wave PAW DFT in our DFT code. rev-vdW-DF2 made the structures and vibrations, from starts that learned potentials proposed, and r²SCAN+rVV10, optB88-vdW and RPBE are single points on those structures. optB88-vdW is close kin to rev-vdW-DF2, so their agreement shows little. RPBE has no dispersion, so it binds large fragments too weakly, to the slab and to each other. A star marks what is adsorbed. Energies are electronic, with no zero-point energy unless they say so. PET-MAD ran with D3 dispersion. The slab is Al56Ni56, with its lowest 56 atoms held, in a cell of 1.64 nm² by 25 Å, with a dipole correction. Its k-mesh is 2×2 shifted for structures and 3×3 for energies, which are extrapolated from a Gaussian smearing of 0.2 eV. Each energy had a search for lower electronic states. rev-vdW-DF2's also tested for a magnet, and the other methods have spin only where it found one. In a bond or a structure the slab's atoms are marked (s) and the layer's (l), and z is from the slab's highest atom under the layer alone. Atoms count as bonded within 1.22 times the sum of their covalent radii plus 0.1 Å, and hollows of different stacking aren't told apart. Wavenumbers are with the slab held still, so by the reduced mass the stretch of a bond to one of its atoms is too low, by up to about half where that atom is much the lighter. The layer is held still too, so the stretch of a heavy atom's bond to one of its light atoms can be several times too low. The layer's copies are spectators, and whatever the equation names is added to them. Every structure has that same count, which stay whole on the slab but are arranged anew, and its energy is taken against the layer alone, as its own search arranged it, which needn't be the lowest way. What is added can squeeze the spectators into the rest of a small cell, which can cost more than on a wide face at this coverage. Only a metal atom that is added, bare or in a complex, may bond to spectators, and not if one of its ligands is their like. Any other bond to one counts as another species, and so as another step. Whether such a layer would form, or last at a process's temperature, isn't tested here. Each reactant and product is at its lowest found, in a cell of its own with the whole layer. But Al(C2H5)3* was sought by landing the free molecule, so a lower form may lie behind a barrier. A path may pass through such a form, and the values still count from the given one.", "the_layer_alone_in_rev-vdW-DF2": {"copies_by_their_bonds": {"C to 1 Al; C to 1 Al and 1 Ni (×2); C to 1 Ni (×2)": 1, "C to 1 Al; C to 1 Al and 1 Ni; C to 1 Ni (×3)": 1, "C to 1 Ni": 1, "C to 1 Al (×2); C to 1 Ni": 1, "C to 1 Al; C to 1 Ni": 1}}, "search": "The learned potential PET-MAD began 18 scans and 40 guesses with the bonds half made, tried tops in 96 further arrangements of the spectators, and refined the lowest. DFT tried 1 of its lowest paths, and a lower one may exist. Moves between sites, of the spectators too, are taken to be faster than the step.", "known_errors": ["Against 15 barriers of small molecules on Ru, Rh, Ir and NiAl, derived from measurements (three are those of functionals that match molecular beams, one of them RPBE), the mean absolute error was 0.41 eV (46% of the mean size) in rev-vdW-DF2, 0.50 (55%) in r²SCAN+rVV10, 0.35 (39%) in optB88-vdW and 0.16 (18%) in RPBE. On average rev-vdW-DF2 put the 7 from the gas 0.56 eV (77%) too low, the 5 splittings on the surface 0.29 eV (31%) too low and the 3 recombinations 0.28 eV (22%) too high. In rev-vdW-DF2, 29 differences between them of over 0.2 eV (0.87 on average) were 58% off, and 86% had the right sign. So rev-vdW-DF2 missed our pass mark (0.2 eV and 25%, with differences under 50% off and 85% right in sign). RPBE met it. Trends between faces are barely tested. No measured case had a halogen, a precursor or a large ligand, or was on Mo or a silicide.", "In all 26 whole reactions that were checked against tabulated enthalpies (of metal halides, carbonyls and RuO₄), all four methods put the way from the gaseous precursor to the film too far uphill, by a mean 1.6 to 1.9 eV a molecule (47% to 57% of the mean size). Their spread doesn't show this error, and how it's shared among the steps is unknown.", "That check is of clean faces. Among spectators only two values were checked, water's binding among O on Ru and CO's barrier to burning among O on Rh (with 0.44 of a layer, against the measured 0.5), and the mean absolute error was 0.18 eV (20% of the mean size) in rev-vdW-DF2, 0.33 (37%) in r²SCAN+rVV10, 0.18 (21%) in optB88-vdW and 0.27 (30%) in RPBE. These are too few for a pass.", "A lower arrangement may exist. A fragment that is no step's reactant has seldom had such a start.", "Of 161 random states and tops on covered faces, a search twice as long from another seed found one lower by over 0.1 eV for 29 (18%), by 1.12 eV at most, and only a higher one for 25. It found one for 1 of the 2 that had none.", "In 14 random cases with no spin in the narrower cells, VASP's r²SCAN+rVV10 gave the saddles' heights over their two ends within 0.008 eV of this program's on average (1.0% of their mean size), and 0.04 eV at worst."], "outcome": "The top is a saddle that was converged on DFT's forces, with a negative curvature along its mode. DFT relaxations from its two sides gave the structures before and after it. Those could stop at 0.05 eV/Å, so either may be a shelf and no true minimum.", "top_above_the_reactants_eV": {"covered": {"rev-vdW-DF2": 1.45, "r²SCAN+rVV10": 1.45, "optB88-vdW": 1.39, "RPBE": 2.21, "range": "0.82 eV, 50% of their mean size (0.06 eV without RPBE)"}, "clean": {"r²SCAN+rVV10": 0.19, "optB88-vdW": 0.27, "RPBE": 0.26}}, "top_above_the_free_molecule_eV": {"covered": {"rev-vdW-DF2": 0.51, "r²SCAN+rVV10": 0.39, "optB88-vdW": 0.28, "RPBE": 2.45, "range": "2.17 eV, 239% of their mean size (0.23 eV without RPBE)", "signs": "agree"}, "clean": {"r²SCAN+rVV10": -1.18, "RPBE": 0.42}}, "rise_of_the_top_from_the_clean_face_eV": {"r²SCAN+rVV10": 1.57, "optB88-vdW": 1.26, "RPBE": 2.03, "signs": "agree"}, "rates": {"about": "By transition-state theory, at kT/h over the highest in free energy of the top and the two sides, with no tunnelling, diffusion or count of equivalent paths. Where two fragments meet, a constant is per site, and is to be multiplied by both coverages. The adsorbate's atoms vibrate harmonically on a rigid slab, with imaginary modes and those under 50 cm⁻¹ raised to that, which understates the entropy of what is loosely bound. They leave out the layer's own vibrations and the entropy of its arrangements. The products apart have no energy here, so no rise to them is counted.", "°C": [200, 300, 400], "forward": {"rev-vdW-DF2_zero_point_change_to_the_top_eV": 0.03, "rev-vdW-DF2_prefactor_over_the_top_at_300_°C_per_s": "4.5e+10", "log10_rate_constant_per_s": {"rev-vdW-DF2": [-5.1, -2.4, -0.5], "r²SCAN+rVV10": [-5.1, -2.4, -0.5], "optB88-vdW": [-4.5, -1.9, 0.0], "RPBE": [-13.2, -9.0, -6.1], "range": [8.7, 7.1, 6.1], "range_without_RPBE": [0.6, 0.5, 0.5]}}, "from_the_gas": {"about": "Of an ideal gas that is trapped at every collision, and then either leaves or takes this step, on 15 sites a nm². It assumes a free way to where the path begins, which may be a ready hole in the layer, so the real chance may be orders of magnitude lower.", "collisions_per_site_and_s_at_10_Pa": [7600.0, 6900.0, 6300.0], "log10_chance_per_collision_if_the_way_in_is_free": {"rev-vdW-DF2": [-14.0, -12.8, -12.0], "r²SCAN+rVV10": [-12.6, -11.7, -11.0], "optB88-vdW": [-11.5, -10.7, -10.2], "RPBE": [-34.6, -29.8, -26.4], "range": [23.1, 19.1, 16.2], "range_without_RPBE": [2.5, 2.1, 1.8]}}}, "in_rev-vdW-DF2": {"apart": {"Al(C2H5)3*": "it lies clear of the slab; Al to a spectator's C"}, "along_the_path": {"before": {"eV_against_the_top_on_the_structures_mesh": -0.34, "parting_Al1–C9_Å": 2.02, "bonded": "Al to 2 Al"}, "top": {"eV_against_the_top_on_the_structures_mesh": 0.0, "parting_Al1–C9_Å": 2.71, "bonded": "Al to 2 Al and 1 Ni; C to 1 Al"}, "after": {"eV_against_the_top_on_the_structures_mesh": -0.17, "parting_Al1–C9_Å": 3.63, "bonded": "Al to 1 Al and 1 Ni; C to 1 Al"}}, "at_the_top": {"bonds_to_the_slab_Å": {"Al1–Ni(s)": [2.53], "Al1–Al(s)": [2.88, 2.88], "C9–Al(s)": [2.12]}, "own_bonds_Å": {"Al1–C2": 2.01, "C2–C5": 1.54, "C9–C12": 1.53, "Al1–C16": 2.03, "C16–C19": 1.54}, "bader_charge_e": -0.2, "bader_charges_e": {"Al1": 1.92, "C2": -0.61, "C5": 0.02, "C9": -0.68, "C12": 0.0, "C16": -0.63, "C19": 0.03}, "work_function_eV": {"the_layer_alone": 3.87, "with_it": 4.08}, "wavenumbers_cm-1": "120i 69 81 98 108 114 127 158 165 180 203 214 229 235 252 257 292 316 349 499 534 558 596 636 870 882 908 921 932 936 960 966 967 1127 1146 1156 1192 1199 1223 1349 1354 1362 1370 1402 1404 1428 1443 1444 1448 1452 1456 2784 2897 2904 2911 2914 2938 2951 2966 2985 2992 3000 3011 3013 3030 3039", "to_the_nearest_spectators_Å": ["H3–H(l) 1.80", "H17–H(l) 1.99", "H14–H(l) 2.28"], "structure_Å": "Al1 0.00 0.00 2.11; C2 0.85 -1.04 3.60; H3 0.99 -2.11 3.43; H4 0.19 -0.99 4.48; C5 2.19 -0.36 3.95; H6 2.82 -0.17 3.06; H7 2.80 -0.98 4.64; H8 2.03 0.61 4.44; C9 -2.70 0.22 2.14; H10 -3.75 0.22 1.78; H11 -2.52 1.28 2.37; C12 -2.66 -0.63 3.42; H13 -3.47 -0.31 4.11; H14 -2.81 -1.70 3.24; H15 -1.72 -0.53 3.98; C16 -0.13 1.87 2.91; H17 0.92 2.20 2.96; H18 -0.63 2.58 2.23; C19 -0.72 1.99 4.32; H20 -0.55 3.00 4.74; H21 -1.81 1.81 4.34; H22 -0.26 1.28 5.03; Al(s) -2.08 -0.05 0.13; Al(s) 0.25 1.60 -0.27; Ni(s) 0.27 -0.84 -0.26; H(l) 1.82 -2.99 2.09; H(l) 2.77 2.03 2.26; H(l) -4.94 -1.70 2.40"}}, "notes": ["Al(C2H5)3* is bound differently on the clean face (Al to 2 Al and 2 Ni; C to 1 Al), so the two faces' values are of unlike states.", "Some of the clean face's values are from a cell of another width.", "In RPBE the reactant lies above the free molecule at this structure, so barriers and rates from that state mean little there."], "run_times": ["a search for a fragment's layers with the learned potential PET-MAD (212 atoms): 7,617 s on 16 vCPUs (AMD EPYC).", "anneals by molecular dynamics, and relaxations with a learned potential, and not DFT (162 atoms): 103 s on one shared H100.", "relaxations with a learned potential, and not DFT (162 atoms): 2 s on one shared H100.", "rev-vdW-DF2 relaxation of a slab in our DFT code, 4 runs (162 atoms): 268 to 439 s each on 16 vCPUs (AMD EPYC).", "rev-vdW-DF2 single point on a slab in our DFT code, with a search for lower electronic states, 3 runs (162 to 184 atoms): 40 to 914 s each on 16 vCPUs (AMD EPYC, Intel Xeon).", "a search for a fragment's poses with the learned potential PET-MAD (134 atoms): 1,502 s on 16 vCPUs (AMD EPYC).", "a search for a step's saddles with the learned potential PET-MAD, 2 runs (134 to 184 atoms): 1,001 to 5,070 s each on 16 vCPUs (Intel Xeon).", "a search for a fragment's poses among spectators with the learned potential PET-MAD (184 atoms): 6,469 s on 16 vCPUs (Intel Xeon).", "rev-vdW-DF2 search for a saddle and its ends in our DFT code, with the learned potential PET-MAD choosing the steps (184 atoms): 2,566 s on 16 vCPUs (Intel Xeon).", "r²SCAN+rVV10 single point on a slab in our DFT code, with a search for lower electronic states, 2 runs (162 to 184 atoms): 246 to 317 s each on 16 vCPUs (AMD EPYC).", "optB88-vdW single point on a slab in our DFT code, with a search for lower electronic states, 2 runs (162 to 184 atoms): 82 to 331 s each on 16 vCPUs (AMD EPYC, Intel Xeon).", "RPBE single point on a slab in our DFT code, with a search for lower electronic states, 2 runs (162 to 184 atoms): 63 to 141 s each on 16 vCPUs (AMD EPYC, Intel Xeon).", "rev-vdW-DF2 force constants of an adsorbate by finite differences in our DFT code, 4 runs (184 atoms): 872 to 3,293 s each on 16 vCPUs (AMD EPYC, Intel Xeon)."]}